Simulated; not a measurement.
{"formula": "Nd3NiGaS7", "space_group": "P6_3", "property": "magnetic ground state among collinear orders", "method": {"name": "r²SCAN", "program": "our DFT code", "known_error": "On insulators without a U in our tests, it told rightly whether a magnet has a net moment or is an antiferromagnet in 124 of 135, missed measured ordered moments by 0.4 μB on average, and gave an order to 9 of 22 that really have none. Its competing phases and elements may have used one too. Put on one zero, their energies agreed within 0.13 meV per atom in nine of ten, but about one magnetic run in fifty ended in another state."}, "notes": ["The moments are spins alone, and a site's is that within a sphere whose radius is about 0.4 of its atom's shortest bond.", "Nd is calculated as trivalent, with its 4f electrons held in the core, so their moment and levels are left out. Its PAW file is pslibrary's, regenerated with an added f projector that was set by agreement with VASP."], "caution": "Some of these results are doubtful; see the notes after them.", "structure": {"cell": {"a": 9.881, "c": 6.208}, "sites": [["Nd", "6c", 0.1554, 0.3757, 0], ["Ni", "2a", 0, 0, 0.3222], ["Ga", "2b", "1/3", "2/3", 0.4235], ["S", "2b", "1/3", "2/3", 0.7846], ["S", "6c", 0.0915, 0.5686, 0.2765], ["S", "6c", 0.0962, 0.2265, 0.5836]], "relaxed_in": "r²SCAN", "starting_structure": "a calculated one from the Materials Project"}, "values": {"magnetic_order_without_4f_moments": "antiferromagnetic", "kind_of_order_is_decided_in_this_method": true, "net_moment_without_4f_moments_μB_per_formula_unit": 0.0, "site_moments_without_4f_moments_μB": {"Ni": [1.39, -1.39]}, "list_of_orders": [{"order": "spins opposed in all of the Ni–Ni pairs at 3.12 Å and 2/3 at 9.86 Å", "energy_meV_per_magnetic_atom": -23}, {"order": "the ground state's order (spins opposed in all of the Ni–Ni pairs at 3.12 Å and none at 9.86 Å)", "energy_meV_per_magnetic_atom": -23}, {"order": "spins opposed in half of the Ni–Ni pairs at 3.12 Å and none at 9.86 Å", "energy_meV_per_magnetic_atom": -11.6}, {"order": "spins opposed in half of the Ni–Ni pairs at 3.12 Å and 2/3 at 9.86 Å", "energy_meV_per_magnetic_atom": -11.5}, {"order": "parallel spins", "energy_meV_per_magnetic_atom": 0}]}, "ground_state": {"method": "r²SCAN", "program": "our DFT code", "energy_above_hull_meV_per_atom": 0}, "notes_on_the_results": {"notes": ["By their coarse meshes of k-points, the list's energies can be several meV off.", "Spins are opposed in all of the Ni–Ni pairs at 3.10 Å. The spins form alternating (001) layers, 3.1 Å apart.", "This is the lowest state found from seven collinear starts. The list's distances and energies, per Ni, are from rougher runs with fewer k-points, on the structure relaxed from parallel spins. With the two compared states relaxed and with the full k-points, this state lies 24 meV per Ni below parallel spins. The order that is lowest in the list has no final run to set against this one, so the pattern of the opposed spins is in doubt. The list leaves out further states, from −1.2 up.", "Without a U, the gap in r²SCAN of a compound with moments on an open d shell can be several times too narrow."]}}